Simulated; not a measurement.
{"formula": "Ag3Ga4", "space_group": "P-1", "property": "Bader charges", "method": {"name": "r²SCAN, with Bader's analysis of the density", "program": "our DFT code", "known_error": "In our tests on over 100 crystals, our DFT code's and VASP's mean charges of an element differed by 0.01 e in the median, and by about 0.3 e at most, in perchlorates, where our DFT code's match a calculation with all the electrons."}, "notes": ["A Bader charge is not an oxidation state: in a salt it's usually smaller, and in an alloy it also counts how the atoms share the space.", "Our own script averages the atoms' charges, and gives any maximum of the density on a bond between two like atoms of a non-metal or metalloid to those atoms.", "Electrons between the atoms, as in an electride, count as an atom's unless the density has a maximum there."], "caution": "The crystal's structure or ground state is in some doubt; see the notes after the results.", "structure": {"cell": {"a": 2.896, "b": 4.763, "c": 9.443, "alpha": 88.43, "beta": 80.53, "gamma": 72.49}, "sites": [["Ag", "1a", 0, 0, 0], ["Ag", "2i", 0.5686, 0.1369, 0.7207], ["Ga", "2i", 0.6523, 0.2916, 0.4069], ["Ga", "2i", 0.216, 0.4363, 0.1373]], "relaxed_in": "r²SCAN", "starting_structure": "a calculated one from the Alexandria database"}, "values": {"mean_charges_e": {"Ag": -0.19, "Ga": 0.15}, "mean_basin_volumes_Å3": {"Ag": 18.4, "Ga": 16.8}}, "ground_state": {"method": "r²SCAN", "program": "our DFT code", "energy_above_hull_meV_per_atom": 57, "magnetic_order": "none"}, "notes_on_the_results": {"notes": ["The remaining notes are on the crystal's structure and ground state.", "The crystal's relaxation moved far from the starting structure."]}, "run_times": {"this_property": ["Our DFT code, r²SCAN single point with Bader charges (7 atoms, 792 k-points): 23 s on 16 vCPUs (AMD EPYC)."]}}